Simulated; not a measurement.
{"formula": "HgTe", "space_group": "F-43m", "property": "the optical frequencies, with the atoms that move in each", "method": {"name": "lattice dynamics at Γ, starting from the crystal as relaxed in PBE", "program": "our DFT code", "run_in": "PBE", "as_run": ["Our DFT code calculated the vibrations at Γ by perturbation theory in PBE, for the relaxed crystal."], "in_general": "The harmonic frequencies at the zone centre of the primitive cell are calculated in the ground state's own method and magnetic order, for a metal or an insulator. They leave out the longitudinal shift, anharmonicity and the rest of the zone, so they can't show that a crystal is stable. Against 15 or more crystals' measurements, r²SCAN's and HSE06's highest frequency was typically 2 or 3% off, more if soft. Our DFT code gives the force constants, or VASP the forces on displaced atoms, from which our own scripts take them. The scripts impose the crystal's symmetry and the acoustic sum rule, and find the modes."}, "notes": ["Our DFT code calculated the vibrations at Γ by perturbation theory in PBE, for the relaxed crystal."], "structure": {"cell": {"a": 6.65}, "sites": [["Hg", "4a", 0, 0, 0], ["Te", "4c", 0.25, 0.25, 0.25]], "relaxed_in": "PBE", "starting_structure": "a measured one from the Crystallography Open Database"}, "values": {"lowest_optical_vibration_at_Γ_in_cm⁻¹": 96, "highest_vibration_at_Γ_without_the_longitudinal_shift_in_cm⁻¹": 96}, "notes_on_the_results": {"notes": ["Optical vibrations at Γ in cm⁻¹: 96 (×3). Its kinetic energy is 61% Te and 39% Hg.", "Each element's frequency in cm⁻¹, if one of its atoms moved in every primitive cell, all in step, with the other atoms held, as a root mean square over sites and directions: Hg 60 and Te 75. The root mean square of all the frequencies at Γ, with the three acoustic ones as zero, is 68 cm⁻¹."]}, "run_times": {"this_calculation": ["Our DFT code, PBE DFPT Γ-point phonons with their ground state (2 atoms, 14×14×14 k-mesh): 31 s on 4 vCPUs (Intel Xeon)."]}}